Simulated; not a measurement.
{"formula": "LiMnPO4", "space_group": "Pnma", "property": "relaxed structure and ground state", "method": {"name": "r²SCAN+U (U = 1.7 eV on Mn)", "program": "dft", "in_general": "The crystal is relaxed with density functional theory in a plane-wave PAW code, using r²SCAN+U, with spin. That is r²SCAN, a meta-GGA functional, with Dudarev's U of 1.4 eV on Ti, 1 eV on V, 1 eV on Cr, 1.7 eV on Mn, 2.5 eV on Fe, 2.3 eV on Co, 2.4 eV on Ni, 2.7 eV on Mo and 3 eV on W. DFT starts from a learned potential's guess (PET-MAD or PET-OMat) where that lies near the starting structure, and from the starting structure too where the guess goes far. A few collinear magnetic orders are tried wherever a moment survives, and the relaxation keeps the starting symmetry unless such an order, or an order of the orbitals, lowers it. All this is at 0 K, for perfectly ordered crystals, without zero-point energy, spin–orbit coupling or long-range dispersion forces. Each U acts on the metal's d orbitals, made orthogonal to its neighbours' orbitals. Shinagawa et al. fitted the values to oxides' enthalpies and cathodes' voltages (2026, arXiv:2611.35542), and we refitted V's and Fe's to measured enthalpies, since theirs act on other orbitals and are too strong on these. With a U the d electrons can settle in several states. So where a magnetic ion's electrons have a choice of orbitals, or a magnet has little or no gap, the DFT code searches for the lowest state within the cell. Where its orbitals have less symmetry than the crystal, the atoms are free to follow. Bonding puts some charge into orbitals that are formally empty, most often under 0.4 of an electron for each orbital and spin, but up to about 0.75 in those that point at the anions around trivalent or tetravalent Mn or Ni. So a d shell's printed occupations add up to more than its ion's count, by about 0.3 for a divalent ion in an oxide, 1 for a trivalent one, 2 for a tetravalent one, and 2 to 4.5 where it is formally empty.", "caveats": ["The reference energies of O₂, F₂, Cl₂ and each metal with a U, and most values of U, were fitted to measured formation enthalpies, which may have included this crystal's."]}, "structure": {"cell": {"a": 10.44, "b": 6.105, "c": 4.728}, "sites": [["Li", "4a", 0, 0, 0], ["Mn", "4c", 0.2192, 0.25, 0.47], ["P", "4c", 0.4091, 0.25, 0.9087], ["O", "4c", 0.046, 0.25, 0.7141], ["O", "4c", 0.4054, 0.25, 0.2311], ["O", "8d", 0.1603, 0.549, 0.2762]], "relaxed_in": "r²SCAN+U (U = 1.7 eV on Mn)", "starting_structure": "a measured one from the Crystallography Open Database", "before_relaxation": {"space_group": "Pnma", "cell": {"a": 10.46, "b": 6.1, "c": 4.744}, "sites": [["Li", "4a", 0, 0, 0], ["Mn", "4c", 0.2183, 0.25, 0.4719], ["P", "4c", 0.4077, 0.25, 0.9081], ["O", "4c", 0.0439, 0.25, 0.7073], ["O", "4c", 0.4032, 0.25, 0.2336], ["O", "8d", 0.1609, 0.5492, 0.2781]]}}, "values": {"volume_Å3_per_atom": 10.76, "density_g_per_cm3": 3.46, "formation_energy_eV_per_atom": -2.533, "band_gap_eV": 4.3, "least_direct_gap_eV": 4.47, "magnetic_order": "antiferromagnetic", "net_spin_moment_μB_per_formula_unit": 0.0, "largest_atomic_spin_moment_μB": 4.24}, "measured": ["Measured at an unlisted temperature: a = 10.460 Å, b = 6.100 Å and c = 4.744 Å (Geller and Durand, Acta Crystallographica, 1960; COD 9011037). The relaxed volume is 0.5% smaller. In the measured cell, the relaxed fractional coordinates put every atom within 0.04 Å of its measured place."], "notes_on_the_results": {"notes": ["Relaxed LiMnPO₄: space group Pnma, 28 atoms in the primitive cell, 10.76 Å³ per atom, 3.46 g/cm³", "Neighbours: Li has 6 O (2 at 2.09, 2 at 2.14 and 2 at 2.22 Å) [LiO₆ octahedron, angles 72 to 108°]. Mn has 6 O at 2.13 to 2.28 Å [MnO₆ octahedron, angles 65 to 118°]. P has 4 O (1 at 1.52, 1 at 1.54 and 2 at 1.56 Å). O1 has 1 P at 1.54 Å, 2 Li at 2.09 Å and 1 Mn at 2.14 Å. O2 has 1 P at 1.52 Å, 2 Li at 2.22 Å and 1 Mn at 2.25 Å. O3 has 1 P at 1.56 Å, 2 Mn at 2.13 and 2.28 Å and 1 Li at 2.14 Å. The shortest Li–Li distance is 3.05 Å, Li–Mn 3.31 Å and Mn–Mn 3.91 Å.", "Formation energy: −2.533 eV per atom, from bcc Li (space group Im-3m), Mn's fitted energy, black P (space group Cmce; measured enthalpies usually start from red P or else from white P, which lies higher) and O₂'s fitted energy.", "Magnetism: antiferromagnetic, with no net moment. Spins are opposed in all of the Mn–Mn pairs at 3.91 Å and in none at 4.73 Å. The spins form alternating (010) layers, 3.1 Å apart. The moments within atomic spheres, whose radii are about 0.4 of each atom's shortest bond and so grow with it, are Mn ±4.24 μB.", "This is the lowest state found from 13 collinear starts. On the structure relaxed from parallel spins, rougher runs with fewer k-points give the states these energies in meV per Mn, by the share of Mn–Mn pairs that are opposed: this order (all at 3.91 Å, all at 5.51 Å and none at 5.62 Å), −13.0; all at 3.91 Å, none at 5.51 Å and all at 5.62 Å, −11.1; half at 3.91 Å, all at 5.51 Å and half at 5.62 Å, −7.7; half at 3.91 Å, half at 5.51 Å and none at 5.62 Å, −7.6; parallel, 0. With the full k-points, and relaxed only where that promised a gain, this state lies 13.0 meV per Mn below parallel spins. Relaxing this order promised next to no gain, so its structure is the one to which the parallel start relaxed. The list leaves out further states, from −7.6 up.", "Occupations of the d shells' natural orbitals, out of 1 for each spin, with U = 1.7 eV on Mn: Mn, majority 1.00 × 3, 0.99 × 2 and minority 0.08, 0.07, 0.03, 0.02 × 2.", "Band gap (r²SCAN+U): 4.30 eV, indirect, from the zone-boundary point k = (0, 0.5, 0) to Γ. The least direct gap is 4.47 eV, at Γ. Here k is in the reciprocal axes of the conventional cell."]}, "run_times": {"this_calculation": ["The learned potential PET-OMat, first guess at the structure, which DFT may not use (28 atoms): 9 s on 4 vCPUs (AMD EPYC).", "r²SCAN+U single point, 20 runs (spin-polarised): from 9 s (28 atoms, 24 k-points, light settings) to 85 s (28 atoms, 126 k-points) on 4 vCPUs, summing to 8.3 min.", "r²SCAN+U relaxation (28 atoms, 36 k-points, spin-polarised, 6 steps): 25 s on 4 vCPUs (AMD EPYC 9R45).", "r²SCAN+U single point with band energies, 3 runs (28 atoms, 126 k-points, spin-polarised): from 56 s (bands at 7 k-points) to 1.8 min (bands at 26 k-points) on 4 vCPUs, summing to 4.2 min.", "Together these used 52 vCPU-minutes."]}}